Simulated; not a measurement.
{"formula": "CaGa2GeO6", "space_group": "C2/c", "property": "dielectric response", "method": {"name": "r²SCAN perturbation theory, at 0 K", "program": "dft", "known_error": "In our tests against measurements, in r²SCAN, electronic permittivities of main-group and closed-shell compounds were typically 4% too high (65 crystals)."}, "notes": ["The indices and the reflectance, at normal incidence, hold well below the gap and above the vibrations, and the polarisability is by Clausius and Mossotti's relation. A single permittivity is a mean over directions, and the single index and the reflectance follow from the mean electronic permittivity. The principal indices are listed lowest first, and the birefringence is their spread.", "Tensors have x along a and y in the plane of a and b, and a Born tensor is that of the atom at its site's listed position, with a row for each direction of the field. An element's sites are numbered in the structure's order.", "The listed frequencies are harmonic, at Γ and transverse, with each degenerate set given once, and a negative one is imaginary. Stability away from Γ wasn't calculated.", "The remaining notes are on the crystal's structure and ground state.", "The gap in r²SCAN is typically 20 to 30% too narrow, by our tests."], "caution": "Some of these results are doubtful; see the notes after them.", "values": {"static_permittivity": null, "electronic_permittivity": 3.2, "ionic_permittivity": null, "refractive_index": 1.79, "principal_refractive_indices": [1.778, 1.779, 1.811], "birefringence": 0.033, "reflectance_below_the_gap": 0.08, "electronic_polarisability_Å3_per_formula_unit": 13.1, "static_permittivity_tensor": null, "electronic_permittivity_tensor": [[3.18, 0, -0.04], [0, 3.16, 0], [-0.04, 0, 3.27]], "born_charges_e": [{"site": "Ca", "mean": 2.43, "tensor": [[2.11, 0, -0.13], [0, 2.48, 0], [-0.14, 0, 2.7]]}, {"site": "Ga", "mean": 2.97, "tensor": [[3.33, -0.04, 0.14], [-0.4, 2.75, 0.04], [-0.04, 0.07, 2.84]]}, {"site": "Ge", "mean": 3.15, "tensor": [[3.06, 0, -0.27], [0, 3.17, 0], [0.09, 0, 3.22]]}, {"site": "O1", "mean": -1.84, "tensor": [[-1.32, -0.11, 0.01], [-0.13, -2.23, -0.67], [0.04, -0.54, -1.97]]}, {"site": "O2", "mean": -1.93, "tensor": [[-2.11, 0.17, 0.13], [0.09, -1.57, -0.44], [0.27, -0.44, -2.11]]}, {"site": "O3", "mean": -1.99, "tensor": [[-2.48, 0.41, -0.08], [0.38, -1.78, -0.06], [-0.25, 0.01, -1.71]]}], "infrared_active_frequencies_cm-1": [51, 122, 151, 153, 211, 221, 231, 237, 245, 291, 308, 321, 324, 344, 395, 423, 423, 438, 446, 476, 490, 629, 680, 718, 795, 823, 826], "permittivity_that_each_adds": null, "other_optical_frequencies_cm-1": [-36, 118, 135, 151, 160, 177, 195, 206, 221, 261, 263, 273, 290, 315, 330, 351, 380, 404, 416, 418, 458, 481, 516, 521, 656, 705, 741, 755, 813, 832], "highest_polar_longitudinal_frequency_cm-1": 871}, "structure": {"cell": {"a": 8.932, "b": 10.875, "c": 5.921, "beta": 115.54}, "sites": [["Ca", "4e", 0, 0.1043, 0.25], ["Ga", "8f", 0.132, 0.4216, 0.1642], ["Ge", "4e", 0, 0.8087, 0.25], ["O", "8f", 0.0987, 0.2581, 0.0459], ["O", "8f", 0.1221, 0.4402, 0.4727], ["O", "8f", 0.1279, 0.084, 0.6896]], "relaxed_in": "r²SCAN", "starting_structure": "a calculated one from the Alexandria database"}, "ground_state": {"method": "r²SCAN", "program": "dft", "energy_above_hull_meV_per_atom": 91, "magnetic_order": "none"}, "notes_on_the_results": {"notes": ["The static permittivity is too unsure to count as a result. A vibration at Γ is imaginary, at 36i cm⁻¹, so in r²SCAN the crystal would distort, unless zero-point motion or heat holds it. The ions' response holds only at a minimum. Moving the atoms along the vibration at 36i cm⁻¹ would lower the space group to P-1. As calculated, the static permittivity would be 7.14 along b, and from 6.93 to 35.6 in the plane of a and c, with a mean of 16.5.", "The lowest optical vibration's kinetic energy is 67% Ca and 23% O, and the highest one's 98% O.", "By site, the lowest vibration's kinetic energy is 67% Ca and 10% O3.", "The structure's symmetry forbids piezoelectricity."]}, "run_times": {"this_property": ["r²SCAN DFPT Γ-point phonons, permittivity and Born charges with their ground state (20 atoms, 36 k-points, further k-points of its own for the field's response): 60 s on 16 vCPUs (Intel Xeon)."]}}